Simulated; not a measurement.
{"formula": "Gd3Ag3Ge2Si", "space_group": "P-62m", "property": "magnetic ground state among collinear orders", "method": {"name": "r²SCAN", "program": "dft", "known_error": "On compounds whose moments are Gd's in our tests, it told rightly whether a magnet has a net moment or is an antiferromagnet in 74 of 88, and gave a net moment to 14 of the 68 antiferromagnets. Its competing phases and elements may have used any of our builds. Put on one zero, their energies agreed within 0.13 meV per atom in nine of ten, but about one magnetic run in fifty ended in another state."}, "notes": ["The moments are spins alone, and a site's is that within a sphere whose radius is about 0.4 of its atom's shortest bond.", "r²SCAN can choose the wrong magnetic order in a metal."], "caution": "Some of these results are doubtful; see the notes after them.", "values": {"magnetic_order": "antiferromagnetic", "kind_of_order_is_decided_in_this_method": false, "net_moment_μB_per_formula_unit": 0.0, "site_moments_μB": {"Gd": [7.09, -7.09], "Ge": [0.07, -0.07, 0.02, -0.02]}, "list_of_orders": [{"order": "the ground state's order (spins opposed in 1/3 of the Gd–Gd pairs at 3.73 Å, none at 4.22 Å and 2/3 at 5.16 Å)", "energy_meV_per_magnetic_atom": -10.0}, {"order": "spins opposed in 2/3 of the Gd–Gd pairs at 3.73 Å, none at 4.22 Å and 2/3 at 5.16 Å", "energy_meV_per_magnetic_atom": -8.1}, {"order": "spins opposed in 2/3 of the Gd–Gd pairs at 3.73 Å, none at 4.22 Å and none at 5.16 Å", "energy_meV_per_magnetic_atom": -6.4}, {"order": "spins opposed in none of the Gd–Gd pairs at 3.73 Å, all at 4.22 Å and none at 5.16 Å", "energy_meV_per_magnetic_atom": -3.1}, {"order": "parallel spins", "energy_meV_per_magnetic_atom": 0}]}, "structure": {"cell": {"a": 7.162, "c": 4.22}, "sites": [["Gd", "3f", 0.4159, 0, 0], ["Ag", "3g", 0.7568, 0, 0.5], ["Ge", "2d", "1/3", "2/3", 0.5], ["Si", "1a", 0, 0, 0]], "relaxed_in": "r²SCAN", "starting_structure": "a calculated one from the Open Quantum Materials Database"}, "ground_state": {"method": "r²SCAN", "program": "dft", "energy_above_hull_meV_per_atom": 0}, "notes_on_the_results": {"notes": ["By their coarse meshes of k-points, the list's energies can be several meV off.", "The magnetic order is undecided, since the lowest states are too close to rank with confidence. One of them has a net moment of 7.1 μB per formula unit, and the values are for another. Spins are opposed in 1/3 of the Gd–Gd pairs at 3.73 Å and in none at 4.22 Å. The spins form (100) layers 1.0 to 2.6 Å apart, three up and three down.", "This is the lowest state found from nine collinear starts. The list's distances and energies, per Gd, are from rougher runs with fewer k-points, on the structure relaxed from parallel spins. With the full k-points, and relaxed only where that promised a gain, this state lies 10.7 meV per Gd below parallel spins. Relaxing this order promised next to no gain, so its structure is the one to which the parallel start relaxed. The list leaves out further states, from −3.0 up."]}}